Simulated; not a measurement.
{"series": "added O, on bare HfN(100)", "what_changes": "the coverage", "about": "These values are gathered from the members' own records, and the series may have further members that aren't given here. A pair of members is compared in the methods that have both. The methods disagree on it if two put it in opposite orders, each by more than any stated margin, and it's otherwise too close to tell if one is within that margin. Signs are counted likewise. A percentage is null where the mean size is within the margin. Agreement between methods doesn't show that they're right.", "quantities": [{"quantity": "the mean energy of 1/2 O₂(g) → O(surface), in eV", "methods_and_checks": ["r²SCAN+rVV10, on the lowest structures that a search on learned potentials and DFT's relaxations found. A mean or a change counts from the starting surface. RPBE and rev-vdW-DF2 are single points on the r²SCAN+rVV10 structures and lattice, and of those only rev-vdW-DF2 has dispersion. The cell keeps the untreated lattice, so a modified layer can be strained. Energies have no zero-point, thermal or spin–orbit terms, and none is a barrier. These values haven't been checked against measurements."], "members": [{"member": "1.2 per nm², or 1/8 for each (1×1) cell of the unreconstructed face", "note": "Back bonds broken in the cell: 1. Added atoms that lie beneath a neighbour: 0.", "r²SCAN+rVV10": -3.98, "RPBE": -3.54, "rev-vdW-DF2": -3.64}, {"member": "2.5 per nm², or 1/4 for each (1×1) cell of the unreconstructed face", "note": "Back bonds broken in the cell: 2. Added atoms that lie beneath a neighbour: 0. Atoms other than H, N, O, S and halogens that lie over 1.2 Å from the starting places that they best match: 1 Hf (up to 1.3 Å).", "r²SCAN+rVV10": -4.14, "RPBE": -3.54, "rev-vdW-DF2": -3.78}, {"member": "4.9 per nm², or 1/2 for each (1×1) cell of the unreconstructed face", "note": "Back bonds broken in the cell: 12. Added atoms that lie beneath a neighbour: 0. Atoms other than H, N, O, S and halogens that lie over 1.2 Å from the starting places that they best match: 4 Hf (up to 1.9 Å).", "r²SCAN+rVV10": -4.93, "RPBE": -4.28, "rev-vdW-DF2": -4.47}, {"member": "7.4 per nm², or 3/4 for each (1×1) cell of the unreconstructed face", "note": "Back bonds broken in the cell: 12. Added atoms that lie beneath a neighbour: 0. Atoms other than H, N, O, S and halogens that lie over 1.2 Å from the starting places that they best match: 4 Hf (up to 2.1 Å). Its own record lists a doubt.", "r²SCAN+rVV10": -4.93, "RPBE": -4.26, "rev-vdW-DF2": -4.5}, {"member": "9.8 per nm², or 1 for each (1×1) cell of the unreconstructed face", "note": "Back bonds broken in the cell: 22. Added atoms that lie beneath a neighbour: 0. Atoms other than H, N, O, S and halogens that lie over 1.2 Å from the starting places that they best match: 6 Hf (up to 4.3 Å; 3 lifted by over 1.5 Å, and at most 4.3). New bonds among the surface's own atoms: 1 Hf–N. Its own record lists a doubt.", "r²SCAN+rVV10": -4.91, "RPBE": -4.29, "rev-vdW-DF2": -4.48}, {"member": "14.7 per nm², or 3/2 for each (1×1) cell of the unreconstructed face", "note": "Back bonds broken in the cell: 40. Added atoms that lie beneath a neighbour: 3. Atoms other than H, N, O, S and halogens that lie over 1.2 Å from the starting places that they best match: 12 Hf (up to 2.3 Å; 6 lifted by over 1.5 Å, and at most 2.0). With so many moved, another matching of the atoms could give far fewer broken and new bonds. New bonds among the surface's own atoms: 9 Hf–N and 1 N–N. Its own record lists a doubt.", "r²SCAN+rVV10": -4.42, "RPBE": -3.69, "rev-vdW-DF2": -4.02}, {"member": "19.6 per nm², or 2 for each (1×1) cell of the unreconstructed face", "note": "Back bonds broken in the cell: 47. Added atoms that lie beneath a neighbour: 5. Atoms other than H, N, O, S and halogens that lie over 1.2 Å from the starting places that they best match: 11 Hf (up to 3.8 Å; 7 lifted by over 1.5 Å, and at most 3.7). With so many moved, another matching of the atoms could give far fewer broken and new bonds. New bonds among the surface's own atoms: 7 Hf–N and 3 N–N. Formed, and still on the surface: 1 N₃. Its own record lists a doubt.", "r²SCAN+rVV10": -4.03, "RPBE": -3.34, "rev-vdW-DF2": -3.71}, {"member": "29.4 per nm², or 3 for each (1×1) cell of the unreconstructed face", "note": "Back bonds broken in the cell: 62. Added atoms that lie beneath a neighbour: 13. Atoms other than H, N, O, S and halogens that lie over 1.2 Å from the starting places that they best match: 11 Hf (up to 7.3 Å; 8 lifted by over 1.5 Å, and at most 7.3). With so many moved, another matching of the atoms could give far fewer broken and new bonds. New bonds among the surface's own atoms: 4 N–N. Formed, and still on the surface: 4 N₂. Its own record lists a doubt.", "r²SCAN+rVV10": -3.53, "RPBE": -3.07, "rev-vdW-DF2": -3.32}], "agreement": {"margin": 0.03, "all methods": {"on_each_member's_sign": {"agree": 8, "disagree": 0}, "on_each_pair's_order": {"agree": 23, "disagree": 1, "too_close_to_tell": 4}}, "RPBE against r²SCAN+rVV10": {"on_each_member's_sign": {"agree": 8, "disagree": 0}, "on_each_pair's_order": {"agree": 23, "disagree": 1, "too_close_to_tell": 4}, "mean_difference": 0.607, "mean_absolute_difference_as_percent_of_the_mean_size": 13.9, "mean_absolute_difference_in_changes_between_members_as_percent_of_their_mean_size": 19.6}, "rev-vdW-DF2 against r²SCAN+rVV10": {"on_each_member's_sign": {"agree": 8, "disagree": 0}, "on_each_pair's_order": {"agree": 25, "disagree": 0, "too_close_to_tell": 3}, "mean_difference": 0.369, "mean_absolute_difference_as_percent_of_the_mean_size": 8.5, "mean_absolute_difference_in_changes_between_members_as_percent_of_their_mean_size": 14.9}}}, {"quantity": "the change of the work function, in eV", "methods_and_checks": ["r²SCAN+rVV10, on the lowest structures that a search on learned potentials and DFT's relaxations found. A mean or a change counts from the starting surface. RPBE and rev-vdW-DF2 are single points on the r²SCAN+rVV10 structures and lattice, and of those only rev-vdW-DF2 has dispersion. The cell keeps the untreated lattice, so a modified layer can be strained. Energies have no zero-point, thermal or spin–orbit terms, and none is a barrier. These values haven't been checked against measurements. A rebuilt layer's shift of levels depends on the structure that its search ended in, which all the methods share. In 76 such layers a second search moved it by a mean 22% (0.24 eV) in r²SCAN+rVV10, and by up to 2 eV, with a change of sign. It moved 78 plain overlayers' shifts by a mean 4%, and seven of those by 0.05 to 0.5 eV."], "members": [{"member": "1.2 per nm², or 1/8 for each (1×1) cell of the unreconstructed face", "r²SCAN+rVV10": 1.24, "RPBE": 1.32, "rev-vdW-DF2": 1.22}, {"member": "2.5 per nm², or 1/4 for each (1×1) cell of the unreconstructed face", "r²SCAN+rVV10": 0.83, "RPBE": 0.89, "rev-vdW-DF2": 0.81}, {"member": "4.9 per nm², or 1/2 for each (1×1) cell of the unreconstructed face", "r²SCAN+rVV10": 1.07, "RPBE": 1.15, "rev-vdW-DF2": 1.04}, {"member": "7.4 per nm², or 3/4 for each (1×1) cell of the unreconstructed face", "note": "Its own record lists a doubt.", "r²SCAN+rVV10": 1.46, "RPBE": 1.52, "rev-vdW-DF2": 1.39}, {"member": "9.8 per nm², or 1 for each (1×1) cell of the unreconstructed face", "note": "Its own record lists a doubt.", "r²SCAN+rVV10": 0.95, "RPBE": 1.05, "rev-vdW-DF2": 0.91}, {"member": "14.7 per nm², or 3/2 for each (1×1) cell of the unreconstructed face", "note": "Its own record lists a doubt.", "r²SCAN+rVV10": 2.67, "RPBE": 2.63, "rev-vdW-DF2": 2.44}, {"member": "19.6 per nm², or 2 for each (1×1) cell of the unreconstructed face", "note": "Its own record lists a doubt.", "r²SCAN+rVV10": 2.43, "RPBE": 2.38, "rev-vdW-DF2": 2.21}, {"member": "29.4 per nm², or 3 for each (1×1) cell of the unreconstructed face", "note": "Its own record lists a doubt.", "r²SCAN+rVV10": 3.86, "RPBE": 3.72, "rev-vdW-DF2": 3.48}], "agreement": {"margin": 0.03, "all methods": {"on_each_member's_sign": {"agree": 8, "disagree": 0}, "on_each_pair's_order": {"agree": 28, "disagree": 0}}, "RPBE against r²SCAN+rVV10": {"on_each_member's_sign": {"agree": 8, "disagree": 0}, "on_each_pair's_order": {"agree": 28, "disagree": 0}, "mean_difference": 0.0188, "mean_absolute_difference_as_percent_of_the_mean_size": 4.2, "mean_absolute_difference_in_changes_between_members_as_percent_of_their_mean_size": 7.9}, "rev-vdW-DF2 against r²SCAN+rVV10": {"on_each_member's_sign": {"agree": 8, "disagree": 0}, "on_each_pair's_order": {"agree": 28, "disagree": 0}, "mean_difference": -0.126, "mean_absolute_difference_as_percent_of_the_mean_size": 7.0, "mean_absolute_difference_in_changes_between_members_as_percent_of_their_mean_size": 12.2}}}, {"quantity": "the energy to take off NO(g), in eV", "methods_and_checks": ["r²SCAN+rVV10. Each value is one local removal from the lowest structure that a search found, with ligands from within 5 Å. What stays behind was only relaxed, so a value is an upper bound, and can jump by several eV between members with the atom that was within reach and how well its hole heals. All the methods share those structures, so their agreement doesn't make such a jump a trend in etching. None has been checked against a measurement. RPBE and rev-vdW-DF2 are single points on the r²SCAN+rVV10 structures and lattice, and of those only rev-vdW-DF2 has dispersion. The cell keeps the untreated lattice, so a modified layer can be strained. Energies have no zero-point, thermal or spin–orbit terms, and none is a barrier."], "members": [{"member": "1.2 per nm², or 1/8 for each (1×1) cell of the unreconstructed face", "note": "Bonds cut: 5 Hf–N and 1 Hf–O. It had none of its 1 ligand, and took 1 from other atoms.", "r²SCAN+rVV10": 8.78, "RPBE": 7.44, "rev-vdW-DF2": 8.22}, {"member": "2.5 per nm², or 1/4 for each (1×1) cell of the unreconstructed face", "note": "Bonds cut: 5 Hf–N and 2 Hf–O. It had none of its 1 ligand, and took 1 from other atoms. With the rest in its lowest known form it would be 7.82 eV in r²SCAN+rVV10.", "r²SCAN+rVV10": 8.35, "RPBE": 6.86, "rev-vdW-DF2": 7.64}, {"member": "4.9 per nm², or 1/2 for each (1×1) cell of the unreconstructed face", "note": "Bonds cut: 4 Hf–N and 2 Hf–O. It had none of its 1 ligand, and took 1 from other atoms. Its own record lists a doubt.", "r²SCAN+rVV10": 11.43, "RPBE": 9.68, "rev-vdW-DF2": 10.74}, {"member": "7.4 per nm², or 3/4 for each (1×1) cell of the unreconstructed face", "note": "Bonds cut: 4 Hf–N and 3 Hf–O. It had none of its 1 ligand, and took 1 from other atoms. Its own record lists a doubt.", "r²SCAN+rVV10": 9.6, "RPBE": 7.91, "rev-vdW-DF2": 8.8}, {"member": "9.8 per nm², or 1 for each (1×1) cell of the unreconstructed face", "note": "Bonds cut: 3 Hf–N and 2 Hf–O. It had none of its 1 ligand, and took 1 from other atoms. Its own record lists a doubt.", "r²SCAN+rVV10": 10.72, "RPBE": 8.99, "rev-vdW-DF2": 9.77}, {"member": "14.7 per nm², or 3/2 for each (1×1) cell of the unreconstructed face", "note": "Bonds cut: 3 Hf–N, 1 N–N and 4 Hf–O. It had none of its 1 ligand, and took 1 from other atoms. Its own record lists a doubt.", "r²SCAN+rVV10": 7.88, "RPBE": 5.77, "rev-vdW-DF2": 7.37}, {"member": "19.6 per nm², or 2 for each (1×1) cell of the unreconstructed face", "note": "Bonds cut: 2 Hf–N, 1 N–N and 3 Hf–O. It had none of its 1 ligand, and took 1 from other atoms. Its own record lists a doubt.", "r²SCAN+rVV10": 3.82, "RPBE": 2.11, "rev-vdW-DF2": 3.54}, {"member": "29.4 per nm², or 3 for each (1×1) cell of the unreconstructed face", "note": "Bonds cut: 3 Hf–O and 1 N–N. It had none of its 1 ligand, and took 1 from other atoms. Its own record lists a doubt.", "r²SCAN+rVV10": 6.15, "RPBE": 4.46, "rev-vdW-DF2": 5.86}], "agreement": {"margin": 0.03, "all methods": {"on_each_member's_sign": {"agree": 8, "disagree": 0}, "on_each_pair's_order": {"agree": 28, "disagree": 0}}, "RPBE against r²SCAN+rVV10": {"on_each_member's_sign": {"agree": 8, "disagree": 0}, "on_each_pair's_order": {"agree": 28, "disagree": 0}, "mean_difference": -1.69, "mean_absolute_difference_as_percent_of_the_mean_size": 20.2, "mean_absolute_difference_in_changes_between_members_as_percent_of_their_mean_size": 8.4}, "rev-vdW-DF2 against r²SCAN+rVV10": {"on_each_member's_sign": {"agree": 8, "disagree": 0}, "on_each_pair's_order": {"agree": 28, "disagree": 0}, "mean_difference": -0.599, "mean_absolute_difference_as_percent_of_the_mean_size": 7.2, "mean_absolute_difference_in_changes_between_members_as_percent_of_their_mean_size": 9.8}}}, {"quantity": "the energy to take off Hf(g), in eV", "methods_and_checks": ["r²SCAN+rVV10. Each value is one local removal from the lowest structure that a search found, with ligands from within 5 Å. What stays behind was only relaxed, so a value is an upper bound, and can jump by several eV between members with the atom that was within reach and how well its hole heals. All the methods share those structures, so their agreement doesn't make such a jump a trend in etching. None has been checked against a measurement. RPBE and rev-vdW-DF2 are single points on the r²SCAN+rVV10 structures and lattice, and of those only rev-vdW-DF2 has dispersion. The cell keeps the untreated lattice, so a modified layer can be strained. Energies have no zero-point, thermal or spin–orbit terms, and none is a barrier."], "members": [{"member": "2.5 per nm², or 1/4 for each (1×1) cell of the unreconstructed face", "note": "Bonds cut: 5 Hf–N and 1 Hf–O.", "r²SCAN+rVV10": 8.33, "RPBE": 7.08, "rev-vdW-DF2": 8.37}, {"member": "4.9 per nm², or 1/2 for each (1×1) cell of the unreconstructed face", "note": "Bonds cut: 2 Hf–N and 2 Hf–O. With the rest in its lowest known form it would be 9.41 eV in r²SCAN+rVV10, by a run with a doubt. Its own record lists a doubt.", "r²SCAN+rVV10": 10.55, "RPBE": 8.97, "rev-vdW-DF2": 10.32}, {"member": "7.4 per nm², or 3/4 for each (1×1) cell of the unreconstructed face", "note": "Bonds cut: 5 Hf–N and 1 Hf–O. With the rest in its lowest known form it would be 10.08 eV in r²SCAN+rVV10, by a run with a doubt. Its own record lists a doubt.", "r²SCAN+rVV10": 10.76, "RPBE": 8.76, "rev-vdW-DF2": 10.61}, {"member": "9.8 per nm², or 1 for each (1×1) cell of the unreconstructed face", "note": "Bonds cut: 5 Hf–N and 1 Hf–O. Its own record lists a doubt.", "r²SCAN+rVV10": 11.11, "RPBE": 9.29, "rev-vdW-DF2": 10.97}, {"member": "14.7 per nm², or 3/2 for each (1×1) cell of the unreconstructed face", "note": "Bonds cut: 2 Hf–N and 4 Hf–O. Its own record lists a doubt.", "r²SCAN+rVV10": 14.85, "RPBE": 12.38, "rev-vdW-DF2": 13.93}, {"member": "19.6 per nm², or 2 for each (1×1) cell of the unreconstructed face", "note": "Bonds cut: 4 Hf–N and 3 Hf–O. Its own record lists a doubt.", "r²SCAN+rVV10": 13.46, "RPBE": 10.97, "rev-vdW-DF2": 12.66}, {"member": "29.4 per nm², or 3 for each (1×1) cell of the unreconstructed face", "note": "Bonds cut: 5 Hf–O. Its own record lists a doubt.", "r²SCAN+rVV10": 19.66, "RPBE": 17.48, "rev-vdW-DF2": 18.61}], "agreement": {"margin": 0.03, "all methods": {"on_each_member's_sign": {"agree": 7, "disagree": 0}, "on_each_pair's_order": {"agree": 20, "disagree": 1}}, "RPBE against r²SCAN+rVV10": {"on_each_member's_sign": {"agree": 7, "disagree": 0}, "on_each_pair's_order": {"agree": 20, "disagree": 1}, "mean_difference": -1.97, "mean_absolute_difference_as_percent_of_the_mean_size": 15.5, "mean_absolute_difference_in_changes_between_members_as_percent_of_their_mean_size": 12.9}, "rev-vdW-DF2 against r²SCAN+rVV10": {"on_each_member's_sign": {"agree": 7, "disagree": 0}, "on_each_pair's_order": {"agree": 21, "disagree": 0}, "mean_difference": -0.464, "mean_absolute_difference_as_percent_of_the_mean_size": 3.8, "mean_absolute_difference_in_changes_between_members_as_percent_of_their_mean_size": 12.1}}}, {"quantity": "the energy to take off HfO₂(g), in eV", "methods_and_checks": ["r²SCAN+rVV10. Each value is one local removal from the lowest structure that a search found, with ligands from within 5 Å. What stays behind was only relaxed, so a value is an upper bound, and can jump by several eV between members with the atom that was within reach and how well its hole heals. All the methods share those structures, so their agreement doesn't make such a jump a trend in etching. None has been checked against a measurement. RPBE and rev-vdW-DF2 are single points on the r²SCAN+rVV10 structures and lattice, and of those only rev-vdW-DF2 has dispersion. The cell keeps the untreated lattice, so a modified layer can be strained. Energies have no zero-point, thermal or spin–orbit terms, and none is a barrier."], "members": [{"member": "2.5 per nm², or 1/4 for each (1×1) cell of the unreconstructed face", "note": "Bonds cut: 5 Hf–N and 3 Hf–O. It had 1 of its 2 ligands, and took 1 from other atoms.", "r²SCAN+rVV10": 8.12, "RPBE": 6.14, "rev-vdW-DF2": 7.39}, {"member": "4.9 per nm², or 1/2 for each (1×1) cell of the unreconstructed face", "note": "Bonds cut: 2 Hf–N and 2 Hf–O. It had 2 of its 2 ligands already. With the rest in its lowest known form it would be 10.91 eV in r²SCAN+rVV10.", "r²SCAN+rVV10": 12.15, "RPBE": 10.11, "rev-vdW-DF2": 11.45}, {"member": "7.4 per nm², or 3/4 for each (1×1) cell of the unreconstructed face", "note": "Bonds cut: 5 Hf–N and 7 Hf–O. It had 1 of its 2 ligands, but by the net change it left 1 of those behind, and took 2 from other atoms. Its own record lists a doubt.", "r²SCAN+rVV10": 10.4, "RPBE": 7.86, "rev-vdW-DF2": 9.6}, {"member": "9.8 per nm², or 1 for each (1×1) cell of the unreconstructed face", "note": "Bonds cut: 1 Hf–N and 4 Hf–O. It had 2 of its 2 ligands already. Its own record lists a doubt.", "r²SCAN+rVV10": 10.93, "RPBE": 8.51, "rev-vdW-DF2": 10.0}, {"member": "14.7 per nm², or 3/2 for each (1×1) cell of the unreconstructed face", "note": "Bonds cut: 2 Hf–N and 4 Hf–O. It had 2 of its 2 ligands already. Its own record lists a doubt.", "r²SCAN+rVV10": 9.86, "RPBE": 6.96, "rev-vdW-DF2": 8.89}, {"member": "19.6 per nm², or 2 for each (1×1) cell of the unreconstructed face", "note": "Bonds cut: 1 Hf–N and 8 Hf–O. It had 2 of its 2 ligands, but by the net change it left 1 of those behind, and took 1 from other atoms. Its own record lists a doubt.", "r²SCAN+rVV10": 10.57, "RPBE": 7.48, "rev-vdW-DF2": 9.52}, {"member": "29.4 per nm², or 3 for each (1×1) cell of the unreconstructed face", "note": "Bonds cut: 5 Hf–O. It had 2 of its 2 ligands already. Its own record lists a doubt.", "r²SCAN+rVV10": 10.64, "RPBE": 8.59, "rev-vdW-DF2": 9.75}], "agreement": {"margin": 0.03, "all methods": {"on_each_member's_sign": {"agree": 7, "disagree": 0}, "on_each_pair's_order": {"agree": 19, "disagree": 2}}, "RPBE against r²SCAN+rVV10": {"on_each_member's_sign": {"agree": 7, "disagree": 0}, "on_each_pair's_order": {"agree": 19, "disagree": 2}, "mean_difference": -2.43, "mean_absolute_difference_as_percent_of_the_mean_size": 23.4, "mean_absolute_difference_in_changes_between_members_as_percent_of_their_mean_size": 38.3}, "rev-vdW-DF2 against r²SCAN+rVV10": {"on_each_member's_sign": {"agree": 7, "disagree": 0}, "on_each_pair's_order": {"agree": 20, "disagree": 1}, "mean_difference": -0.867, "mean_absolute_difference_as_percent_of_the_mean_size": 8.4, "mean_absolute_difference_in_changes_between_members_as_percent_of_their_mean_size": 11.5}}}]}